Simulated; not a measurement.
{"formula": "TiNi", "space_group": "Pm-3m", "property": "relaxed structure and ground state", "method": {"name": "vdW-DF2", "program": "VASP 6.6.1", "in_general": "The crystal is relaxed with density functional theory in VASP, a plane-wave PAW code, using vdW-DF2, a nonlocal van der Waals functional, with spin. DFT starts from a learned potential's guess (PET-MAD or PET-OMat) where that lies near the starting structure, and from the starting structure too where the guess goes far. A few collinear magnetic orders are tried wherever a moment survives, and the relaxation keeps the starting symmetry unless such an order lowers it. All this is at 0 K, for perfectly ordered crystals, without zero-point energy, spin–orbit coupling or a Hubbard U. VASP gives the energies, forces and stresses, and our own optimiser moves the atoms and the cell, with the stress corrected for the finite cutoff."}, "structure": {"cell": {"a": 3.066}, "sites": [["Ti", "1a", 0, 0, 0], ["Ni", "1b", 0.5, 0.5, 0.5]], "relaxed_in": "vdW-DF2", "starting_structure": "a calculated one from the Materials Project", "before_relaxation": {"space_group": "Pm-3m", "cell": {"a": 2.988}, "sites": [["Ti", "1a", 0, 0, 0], ["Ni", "1b", 0.5, 0.5, 0.5]]}}, "values": {"volume_Å3_per_atom": 14.4, "density_g_per_cm3": 6.14, "formation_energy_eV_per_atom": -0.38, "band_gap_eV": 0.0, "magnetic_order": "none"}, "notes_on_the_results": {"notes": ["Relaxed TiNi: space group Pm-3m, 2 atoms in the primitive cell, 14.40 Å³ per atom, 6.14 g/cm³", "Neighbours: Ti has 8 Ni at 2.65 Å and 6 Ti at 3.07 Å. Ni has 8 Ti at 2.65 Å and 6 Ni at 3.07 Å.", "Formation energy: −0.380 eV per atom, from hcp Ti (space group P6_3/mmc) and ferromagnetic fcc Ni (space group Fm-3m).", "Magnetism: no moments. No lower state came from starting with parallel or opposed spins.", "Band gap (vdW-DF2): none, so it is a metal. The density of states at the Fermi level, averaged over about 0.1 eV, is 1.54 per eV per atom."]}, "run_times": {"this_calculation": ["VASP, vdW-DF2 single point, 14 runs (light settings): from 13 s (2 atoms, 12×12×12 k-mesh) to 80 s (4 atoms, 864 k-points, spin-polarised) on 16 vCPUs, summing to 8.7 min.", "The learned potential PET-OMat, finite-difference Hessian to precondition DFT's relaxation, 2 runs (2 atoms): 7 to 9 s each on 4 vCPUs (AMD EPYC).", "VASP, vdW-DF2 relaxation, 2 runs (2 atoms, 3 steps): 52 s (1,458 k-points) and 83 s (3,456 k-points) on 16 vCPUs.", "VASP, vdW-DF2 single point with band energies (2 atoms, 1,458 k-points, bands at 140 k-points): 27 s on 16 vCPUs (AMD EPYC).", "Together these used 3.1 vCPU-hours."]}}